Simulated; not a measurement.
{"formula": "Lu2S3", "space_group": "Pnma", "property": "spin–orbit splittings at the band edges", "method": {"name": "r²SCAN with spin–orbit coupling", "program": "dft", "known_error": "In our tests on 11 semiconductors with no atom heavier than tellurium, r²SCAN's split-off energies were typically 5% under the measured ones (in Carrier and Wei, arXiv:cond-mat/0403409), while its gaps are usually too narrow, and its spin splittings have had only one test against measurement (Sakano et al., arXiv:1205.3005)."}, "notes": ["The bands, and so the gap, were made self-consistent with spin–orbit coupling, with no atom moved.", "The crystal has an inversion, which with time reversal keeps every level twofold, so no band's spins are split.", "The remaining notes are on the crystal's structure and ground state.", "A real form can lie above another if it is made at high pressure or temperature. DFT can also misrank two forms, as r²SCAN puts rutile above anatase, and hcp Co above bcc."], "values": {"r²SCAN_gap_without_the_coupling_eV": 1.0, "r²SCAN_gap_with_the_coupling_eV": 0.99, "valence_top_at": "Γ", "conduction_bottom_at": "Γ", "valence_spin_splitting_meV": 0, "valence_spin_splitting_coefficient_α_eV_Å": 0, "conduction_spin_splitting_meV": 0, "conduction_spin_splitting_coefficient_α_eV_Å": 0}, "measured": ["Measured on Lu2S3 (R-3c): band gap 3.44 eV (295 K, optical absorption edge).", "Measured on Lu2S3 (corundum, R-3c): band gap 3.18 eV."], "structure": {"cell": {"a": 10.401, "b": 3.768, "c": 10.366}, "sites": [["Lu", "4c", 0.0111, 0.25, 0.187], ["Lu", "4c", 0.1916, 0.25, 0.5038], ["S", "4c", 0.118, 0.25, 0.9441], ["S", "4c", 0.2743, 0.25, 0.1923], ["S", "4c", 0.4537, 0.25, 0.8728]], "relaxed_in": "r²SCAN", "starting_structure": "a calculated one from the Materials Project"}, "ground_state": {"method": "r²SCAN", "program": "dft", "energy_above_hull_meV_per_atom": 56, "magnetic_order": "none"}, "notes_on_the_results": {"notes": ["Without the coupling, neither edge is a threefold level that lies clear of the other bands, so no split-off energy is given.", "The remaining notes are on the crystal's structure and ground state.", "The crystal lies 56 meV per atom above another structure of this formula, one built by analogy with a form of Sc₂S₃, in space group Fddd.", "At its size, the gap in r²SCAN is typically 20 to 40% too narrow, by our tests, and can be under half the real one."]}, "run_times": {"this_property": ["r²SCAN+SOC single point with band energies (20 atoms, 24 k-points, with a search for the band edges over many further k-points): 28 s on 16 vCPUs (AMD EPYC)."]}}